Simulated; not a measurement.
{"formula": "BiB3O6", "space_group": "P2_1/c", "property": "point defect", "of": {"defect": "N on O's site", "site": ["O", "4e", 0.1481, 0.6266, 0.6173]}, "method": {"name": "HSE06 supercell at one k-point, with the atoms held where r²SCAN left them after a search in PBEsol, and corrected for its size", "program": "VASP 6.6.1, with our DFT code for the band gap and the permittivities, and pydefect 0.10.1 for the correction"}, "notes": ["Only the nearest neighbours are listed, so longer bonds may be left out.", "The remaining notes are on the crystal's structure and ground state.", "With spin–orbit coupling a gap in r²SCAN is usually too narrow, so it needn't be nearer the real one than the gap without."], "caution": "Some of these results are doubtful; see the notes after them.", "values": {"host_band_gap_eV": 4.93, "stable_charges": [2, 1, 0, -1], "transition_levels": [{"charges": "+2/+1", "above_valence_band_eV": 0.05, "below_conduction_band_eV": 4.88}, {"charges": "+1/0", "above_valence_band_eV": 1.21, "below_conduction_band_eV": 3.73}, {"charges": "0/-1", "above_valence_band_eV": 1.95, "below_conduction_band_eV": 2.99}]}, "structure": {"cell": {"a": 4.263, "b": 11.713, "c": 7.278, "beta": 91.02}, "sites": [["Bi", "4e", 0.1609, 0.1149, 0.3695], ["B", "4e", 0.2, 0.0926, 0.8687], ["B", "4e", 0.3105, 0.6253, 0.4348], ["B", "4e", 0.319, 0.6614, 0.7941], ["O", "4e", 0.1481, 0.6266, 0.6173], ["O", "4e", 0.1929, 0.5296, 0.3215], ["O", "4e", 0.2117, 0.7223, 0.3246], ["O", "4e", 0.2288, 0.5795, 0.9389], ["O", "4e", 0.3441, 0.1581, 0.7258], ["O", "4e", 0.3559, 0.1162, 0.0411]], "relaxed_in": "r²SCAN", "starting_structure": "a calculated one from the Materials Project"}, "ground_state": {"method": "r²SCAN", "program": "our DFT code", "energy_above_hull_meV_per_atom": 0, "magnetic_order": "none"}, "notes_on_the_results": {"notes": ["Charges from +3 to −1 were calculated, in a supercell of 120 atoms whose images lie 8.5 Å apart. There, at one mean-value k-point, away from Γ, VASP relaxed 16 defect structures with PBEsol, and then, with r²SCAN, the best at each charge that the defect held. A relaxation stops, often at its first step in the second functional, once it is predicted to gain under 4 meV more in the first or 8 meV in the second, and that gain is counted. One that runs out of steps may have up to 50 meV left. The size correction (after Kumagai and Oba) uses a static permittivity of 11 to 26 by axis. Of three sites it is on the one that is lowest at a charge of −1, by 0.22 and 0.40 eV in PBEsol. Its other charges were started only there, and on another site its levels may differ. Of the six sites that O has, only three were calculated.", "VASP then ran HSE06 on four of the defect's structures and on the perfect cell, with the atoms held. Those are the states that were stable in r²SCAN or might become so, and the hybrid hasn't tested any other charge. The valence-band top is the perfect cell's highest level, moved by r²SCAN's step from its k-point to the true top, and the gap of 4.9 eV is HSE06's by our DFT code. These values leave out spin–orbit coupling, which narrows the ground state's gap by 0.54 eV.", "As the Fermi level rises through the gap, the defect's charge goes from +2 to +1, then 0, then −1. (+2/+1) lies 0.05 eV above the valence-band top and 4.88 eV below the conduction-band bottom. (+1/0) lies 1.21 eV above the valence-band top and 3.73 eV below the conduction-band bottom. (0/−1) lies 1.95 eV above the valence-band top and 2.99 eV below the conduction-band bottom.", "Counting from the valence-band top, the study from r²SCAN's energies, in the same gap, has (+2/+1) at 0.49 eV; (+1/0) at 1.02 eV; (0/−1) at 2.07 eV.", "At a charge of −1, it has 3 B at 1.52 Å, where O had 3 B at 1.51 to 1.54 Å, and lies 0.3 Å off the site. At a charge of 0, with one unpaired electron and 69% of the atoms' spin on one N, it has 3 B at 1.54 Å, where O had 3 B at 1.51 to 1.54 Å. At a charge of +1, it has 3 B at 1.51 to 1.57 Å and 1 O at 1.51 Å, where O had 3 B at 1.51 to 1.54 Å, and one O atom has moved 0.8 Å towards the defect's site. At a charge of +2, with one unpaired electron and 48% of the atoms' spin on one O and one N, it has 1 O at 1.45 Å and 3 B at 1.51 to 1.62 Å, where O had 3 B at 1.51 to 1.54 Å, and one O atom has moved 0.9 Å towards the defect's site.", "At a charge of +2, HSE06 leaves a force of 1.6 eV/Å, net of any in the perfect cell, on an atom, so that state might gain up to some tenths of an eV by relaxing.", "That near the valence-band top, and at so high a charge, (+2/+1) may not lie in the gap at all, given the error of the correction for the cell's size.", "In the study in r²SCAN, the last hole at a charge of +2 is bound hardly more deeply, if at all, than one that traps itself in the perfect crystal, which gains 0.61 eV with its self-interaction avoided. So it may belong or pass to the host, and that charge may not be stable. In such a compound of Bi, HSE06's gap may be too wide as well as too narrow, and the levels' depths err with it.", "Another form of this crystal is 4 meV per atom lower, so this one may be unstable to a distortion that this supercell can't hold.", "The remaining notes are on the crystal's structure and ground state.", "Without spin–orbit coupling, a wide gap in r²SCAN of an oxide of Bi is typically within about 10% of the measured edge of absorption."], "on_the_method": {"known_error": "Only two deep acceptors' levels were checked, which were 0.06 and 0.13 eV deeper than measured."}}, "run_times": {"this_property": ["Our DFT code, r²SCAN single point (40 atoms, 24 k-points): 19 s on 4 vCPUs (AMD EPYC).", "Our DFT code, HSE06 single point with band energies (40 atoms, 20 k-points, bands at 4 k-points): 2.9 min on 16 vCPUs (AMD EPYC).", "Our DFT code, r²SCAN single point with band energies (40 atoms, 56 k-points, bands at 4 k-points): 15 s on 16 vCPUs (AMD EPYC).", "Our DFT code, r²SCAN DFPT Γ-point phonons, permittivity and Born charges with their ground state (40 atoms, 24 k-points, further k-points of its own for the field's response): 87 s on 16 vCPUs (AMD EPYC).", "pydefect, finite-size charge corrections, 20 runs: 2 to 3 s each on 4 vCPUs, summing to 47 s.", "Its runs, timed or not, include those on the perfect crystal, and the semilocal search for the defect's structures."]}}